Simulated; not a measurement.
{"formula": "Y2Co7B3", "space_group": "P6/mmm", "property": "magnetic ground state among collinear orders", "method": {"name": "r²SCAN", "program": "dft", "known_error": "On metals of V to Ni other than oxides and halides in our tests, it told rightly whether a magnet has a net moment or is an antiferromagnet in 82 of 96, made strong magnets' net moments 14% too large on average, and gave moments to 13 of 22 that have no magnetic order."}, "notes": ["The moments are spins alone, and a site's is that within a sphere whose radius is about 0.4 of its atom's shortest bond.", "A label such as Y1 counts that element's sites, in the structure's order.", "Moments that are too large can reverse the polarisation's sign, as they do in iron.", "r²SCAN puts the magnetic metals Cr, Fe and Co too low in energy beside many of their compounds, so one that has been made can seem unstable, most of all where that element is among its competing phases.", "In our tests r²SCAN made most magnetic metals' net moments too large, a few by over half. A weak moment can be several times too large, and even a large one may not be real."], "caution": "Some of these results are doubtful; see the notes after them.", "structure": {"cell": {"a": 5.031, "c": 12.615}, "sites": [["Y", "1a", 0, 0, 0], ["Y", "1b", 0, 0, 0.5], ["Y", "2e", 0, 0, 0.2638], ["Co", "2c", "1/3", "2/3", 0], ["Co", "6i", 0.5, 0, 0.1532], ["Co", "6i", 0.5, 0, 0.385], ["B", "2d", "1/3", "2/3", 0.5], ["B", "4h", "1/3", "2/3", 0.2707]], "relaxed_in": "r²SCAN", "starting_structure": "a calculated one from the Materials Project"}, "values": {"magnetic_order": "ferromagnetic", "kind_of_order_is_decided_in_this_method": true, "net_moment_μB_per_formula_unit": 5.67, "magnetisation_T": 0.48, "site_moments_μB": {"Y1": -0.25, "Y2": -0.03, "Y3": -0.14, "Co1": 1.95, "Co2": 1.37, "Co3": 0.22, "B2": -0.03}, "list_of_orders": [{"order": "parallel spins with another filling of the orbitals", "energy_meV_per_magnetic_atom": -8.1}, {"order": "parallel spins", "energy_meV_per_magnetic_atom": 0}, {"order": "spins opposed in none of the Co1–Co2 pairs at 2.42 Å and all of the Co2–Co2 pairs at 8.75 Å", "energy_meV_per_magnetic_atom": 5.0}, {"order": "spins opposed in all of the Co1–Co2 pairs at 2.42 Å and none of the Co2–Co2 pairs at 8.75 Å (1.1 μB on Co)", "energy_meV_per_magnetic_atom": 219}]}, "measured": ["The measured magnetic order is ferromagnetic, at 4.2 K, by magnetic measurements (Burzo et al., Optoelectronics and Advanced Materials - Rapid Communications, 2009).", "A real order can be non-collinear, or repeat over a longer distance than any of the few arrangements that are calculated.", "Measured: saturation moment per atom 0.11 μB.", "Measured: saturation moment per atom 0.1767 μB (polycrystal, 4.2 K, magnetisation to 9 T)."], "ground_state": {"method": "r²SCAN", "program": "dft", "energy_above_hull_meV_per_atom": 44}, "notes_on_the_results": {"notes": ["By their coarse meshes of k-points, the list's energies can be several meV off.", "The polarisation is averaged over about 0.1 eV, and is negative since it favours the minority spin.", "This is the lowest state found from 15 collinear starts. The list's distances and energies, per magnetic atom, are from rougher runs with fewer k-points, on the structure relaxed from parallel spins. With the two compared states relaxed and with the full k-points, the best other state lies 4.8 meV per magnetic atom higher. The list leaves out further states, from +57 up. The atoms that count as magnetic here are 4/7 of the Co."]}}